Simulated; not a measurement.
{"formula": "PdSn6Bi2", "space_group": "P-62m", "property": "Bader charges", "method": {"name": "r²SCAN+rVV10, with Bader's analysis of the density", "program": "our DFT code", "known_error": "In our tests on over 100 crystals, our DFT code's and VASP's mean charges of an element differed by 0.01 e in the median, and by about 0.3 e at most, in perchlorates, where our DFT code's match a calculation with all the electrons."}, "notes": ["A Bader charge is not an oxidation state: in a salt it's usually smaller, and in an alloy it also counts how the atoms share the space.", "Our own script averages the atoms' charges, and gives any maximum of the density on a bond between two like atoms of a non-metal or metalloid to those atoms.", "Electrons between the atoms, as in an electride, count as an atom's unless the density has a maximum there.", "The values leave out spin–orbit coupling."], "values": {"mean_charges_e": {"Pd": -0.83, "Sn": 0.15, "Bi": -0.05}, "mean_basin_volumes_Å3": {"Pd": 20.1, "Sn": 26.8, "Bi": 31.2}}, "structure": {"cell": {"a": 8.157, "c": 4.229}, "sites": [["Pd", "1a", 0, 0, 0], ["Sn", "3f", 0.3543, 0, 0], ["Sn", "3g", 0.767, 0, 0.5], ["Bi", "2d", "1/3", "2/3", 0.5]], "relaxed_in": "r²SCAN+rVV10", "starting_structure": "a calculated one from the Alexandria database"}, "ground_state": {"method": "r²SCAN+rVV10", "program": "our DFT code", "energy_above_hull_meV_per_atom": 121, "magnetic_order": "none"}, "run_times": {"this_property": ["Our DFT code, r²SCAN+rVV10 single point with Bader charges (9 atoms, 432 k-points): 47 s on 4 vCPUs (AMD EPYC)."]}}